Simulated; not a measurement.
{"formula": "C28H30MnN6O8S2", "space_group": "P-1", "property": "Bader charges", "method": {"name": "r²SCAN+rVV10, with Bader's analysis of the density", "program": "our DFT code", "known_error": "In our tests on over 100 crystals, our DFT code's and VASP's mean charges of an element differed by 0.01 e in the median, and by about 0.3 e at most, in perchlorates, where our DFT code's match a calculation with all the electrons."}, "notes": ["Sites are numbered by element in the order of the structure's list, and are given only where an element's atoms differ by 0.05 e or more.", "A Bader charge is not an oxidation state: in a salt it's usually smaller, and in an alloy it also counts how the atoms share the space.", "Our own script averages the atoms' charges, and gives any maximum of the density on a bond between two like atoms of a non-metal or metalloid to those atoms.", "The remaining notes are on the crystal's structure and ground state.", "Without a U, the gap in r²SCAN+rVV10 of a compound with moments on an open d shell can be several times too narrow.", "r²SCAN+rVV10 can choose the wrong magnetic order, or give one to a crystal that really has none."], "caution": "The crystal's structure or ground state is in some doubt; see the notes after the results.", "structure": {"cell": {"a": 6.948, "b": 7.762, "c": 14.695, "alpha": 102.64, "beta": 100.03, "gamma": 92.6}, "sites": [["N", "2i", 0.0603, 0.0985, 0.8726], ["N", "2i", 0.0772, 0.6516, 0.4151], ["N", "2i", 0.1165, 0.2524, 0.0932], ["H", "2i", 0.0407, 0.358, 0.9394], ["H", "2i", 0.0689, 0.4785, 0.7983], ["H", "2i", 0.0803, 0.8475, 0.7933], ["H", "2i", 0.1122, 0.9454, 0.6471], ["H", "2i", 0.1394, 0.1755, 0.5672], ["H", "2i", 0.218, 0.3944, 0.6367], ["H", "2i", 0.2912, 0.6451, 0.9438], ["H", "2i", 0.2793, 0.9324, 0.2875], ["H", "2i", 0.3416, 0.8861, 0.0895], ["H", "2i", 0.3454, 0.1848, 0.4389], ["H", "2i", 0.3727, 0.8204, 0.8955], ["H", "2i", 0.4305, 0.7136, 0.1918], ["H", "2i", 0.4643, 0.0844, 0.2724], ["H", "2i", 0.4701, 0.0812, 0.6643], ["H", "2i", 0.5271, 0.7635, 0.9913], ["Mn", "1a", 0, 0, 0], ["C", "2i", 0.0573, 0.2714, 0.8729], ["C", "2i", 0.0733, 0.3376, 0.7942], ["C", "2i", 0.0816, 0.9866, 0.7923], ["C", "2i", 0.0939, 0.2202, 0.7107], ["C", "2i", 0.0987, 0.0419, 0.7104], ["C", "2i", 0.1061, 0.2833, 0.6219], ["C", "2i", 0.1041, 0.4729, 0.408], ["C", "2i", 0.2439, 0.7607, 0.4645], ["C", "2i", 0.2411, 0.3382, 0.1528], ["C", "2i", 0.3102, 0.4661, 0.4545], ["C", "2i", 0.3747, 0.7747, 0.9606], ["C", "2i", 0.3948, 0.6401, 0.4888], ["C", "2i", 0.4118, 0.3197, 0.4646], ["C", "2i", 0.4295, 0.9477, 0.2757], ["O", "2i", 0.0225, 0.6473, 0.6273], ["O", "2i", 0.255, 0.9214, 0.4829], ["O", "2i", 0.2914, 0.9024, 0.0249], ["O", "2i", 0.4528, 0.8369, 0.1879], ["S", "2i", 0.4114, 0.4549, 0.2364]], "relaxed_in": "r²SCAN+rVV10", "starting_structure": "a measured one from the Crystallography Open Database"}, "values": {"mean_charges_e": {"N": -1.36, "H": 0.14, "Mn": 1.58, "C": 0.42, "O": -1.2, "S": 0.14}, "charges_of_unlike_sites_e": {"N1": -1.35, "N2": -1.28, "N3": -1.45, "H1": 0.09, "H2": 0.08, "H3": 0.1, "H4": 0.1, "H5": 0.1, "H6": 0.08, "H7": 0.01, "H8": 0.02, "H9": 0.64, "H10": 0.14, "H11": 0.04, "H12": 0.59, "H13": 0.05, "H14": 0.02, "H15": 0.05, "C1": 0.53, "C2": -0.02, "C3": 0.54, "C4": -0.02, "C5": -0.01, "C6": 0.35, "C7": 1.5, "C8": 1.5, "C9": 0.52, "C10": -0.02, "C11": 0.48, "C12": -0.02, "C13": 0.03, "C14": 0.47, "O1": -1.2, "O2": -1.2, "O3": -1.22, "O4": -1.17}, "mean_basin_volumes_Å3": {"N": 14.7, "H": 6.0, "Mn": 10.1, "C": 9.3, "O": 17.2, "S": 32.9}}, "ground_state": {"method": "r²SCAN+rVV10", "program": "our DFT code", "energy_above_hull_meV_per_atom": 219, "magnetic_order": "ferromagnetic", "kind_of_order_is_decided_in_this_method": false}, "notes_on_the_results": {"notes": ["The basins leave out 2% of the cell, where the density is under 0.001 electrons per bohr³.", "The remaining notes are on the crystal's structure and ground state.", "The magnetic order is undecided, since the lowest states are too close to rank with confidence."]}, "run_times": {"this_property": ["Our DFT code, r²SCAN+rVV10 single point with Bader charges (75 atoms, 60 k-points, spin-polarised): 3.9 min on 16 vCPUs (AMD EPYC)."]}}